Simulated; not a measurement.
{"formula": "BaMg2Pt2", "space_group": "I4/mmm", "property": "optical response and colour of a metal", "method": {"name": "r²SCAN", "program": "dft", "known_error": "In our tests on 21 metals, its reflectance near 633 nm missed the measured one by 4 percentage points in the median, but by 19 to 28 in copper, TiN and AuAl₂, and in an earlier test by 38 in VN."}, "notes": ["The spectrum is that of independent particles, without local fields or spin–orbit coupling. The free electrons' damping isn't calculated, but taken as 0.1 eV. The transitions between bands are smeared by 0.1 eV, and their lifetimes, which would smooth peaks and dips, are left out.", "A reflectance is a flat surface's at normal incidence, and the colour is that of its mirror reflection in daylight. They and ε are means over polarisations. The film is free-standing and has that mean ε, and the sunlight is AM1.5G. The sphere is far smaller than the wavelength, and a value for a range is a mean over photon energy.", "The lowest plasmon is taken as the first energy at which ε₁ rises through zero with an ε₂ under 2, or under 5 if that zero is sharp. The strongest peak of energy loss can lie far higher."], "values": {"unscreened_plasma_energy_of_free_electrons_eV": 4.38, "least_unscreened_plasma_energy_over_polarisations_eV": 3.77, "polarisation_of_plasmon_and_onset": "along c", "lowest_plasmon_eV": 6.6, "interband_onset_eV": null, "reflectance_percent": {"450 nm": 46, "550 nm": 47, "633 nm": 45, "650 nm": 45}, "permittivity_at_633_nm": {"ε1": 1.1, "ε2": 11}, "interband_ε2": {"0.5 eV": 52, "0.75 eV": 36, "1 eV": 34, "1.25 eV": 17, "1.5 eV": 10, "2 eV": 11, "3 eV": 10, "5 eV": 3.8}, "colour_CIELAB": {"L*": 74, "a*": -1, "b*": 1, "C*": 1}, "sunlight_absorbed_by_an_opaque_piece_percent": 43, "daylight_through_a_10_nm_film_percent": 36, "width_of_hyperbolic_range_eV": 0.0, "absorption_of_a_small_sphere_in_water_um2_per_um3": {"400 to 700 nm": 21, "700 to 1350 nm": 8.3}, "mean_interband_ε2_from_800_to_2500_nm": 28}, "structure": {"cell": {"a": 4.367, "c": 11.923}, "sites": [["Ba", "2a", 0, 0, 0], ["Mg", "4d", 0, 0.5, 0.25], ["Pt", "4e", 0, 0, 0.385]], "relaxed_in": "r²SCAN", "starting_structure": "a calculated one from the Open Quantum Materials Database"}, "ground_state": {"method": "r²SCAN", "program": "dft", "energy_above_hull_meV_per_atom": 0, "magnetic_order": "none"}, "notes_on_the_results": {"notes": ["The free electrons' plasma energy is 4.38 eV (3.8 across c and 5.4 along c). The plasmon is given for light polarised along c, where the crystal conducts best. With the transitions between bands, the lowest plasmon lies at 6.60 eV, where that polarisation's ε₁ rises through zero and ε₂, with the free electrons' part, is 1.9. By axis, the lowest plasmons are: none under 8 eV (a zero at 1.65 eV is too damped) across c and 6.60 eV along c.", "Up to 8 eV, the mean ε₂ of the transitions between bands has a local peak of 12 at 2.2 eV. For light polarised along c, the ε₂ of the transitions between bands is already over 1 at 0.3 eV, the lowest energy that is looked at, so no onset is given. A clear window, in which it stays under 1 just above the plasmon, is looked for only where the plasmon lies under 5 eV.", "At 633 nm, by axis, ε is 4.3 + 12i across c and −5.2 + 10i along c. Depending on the polarisation, it reflects 40% across c and 56% along c, a contrast of 16 points.", "The absorption of a small sphere of it in water has no strong, clear peak between 0.5 and 5 eV, but rises to 134 μm² per μm³ by 5 eV. The sphere's plasmon needs ε₁ near −3.5 and a small ε₂.", "From 1.65 eV to 3.71 eV, ε₁ is negative for one polarisation and positive for another, and that is the widest of several such stretches. But to count as hyperbolic it has to be larger in size than ε₂ in both, and no such range is 0.05 eV wide. Within that stretch it comes nearest at 1.88 eV, where ε is 4.2 + 10i across c and −6.6 + 8.4i along c."]}, "run_times": {"this_property": ["r²SCAN single point with independent-particle optics (5 atoms, 512 k-points, 48 empty bands, k·p interpolation between the k-points): 4.2 min on 4 vCPUs (AMD EPYC)."]}}